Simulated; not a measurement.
{"material": "amorphous Ga₀.₆Si₀.₄O₁.₀₃N₀.₄₄ on GaN", "family": "amorphous insulators on GaN and silicon carbide", "design": {"channel": "GaN", "host": "Ga", "guest": "Si", "share": 0.4, "nitrogen": 0.3}, "what": "one cell of amorphous Ga₀.₆Si₀.₄O₁.₀₃N₀.₄₄", "formula": "Ga30N22O52Si20", "method": "Quenched from the melt with the learned potential PET-MAD, which also gave the vibrations, and relaxed with its cell in r²SCAN (our DFT code). The gap with vibrations is from one snapshot, so its difference from the gap at rest is noisy. A gap is at Γ. It passes over one filled level for every 20 anions, and up to as many empty ones that are spread over fewer than ten atoms. The optical permittivity is from r²SCAN in VASP.", "check_against_measurements": {"summary": "Barriers for holes were compared with 18 photoemission values from three groups, mostly of simple oxides on GaN. A change of insulator within one group's values was 0.63 eV off, against 1.03 eV for predicting no change, but among the metal oxides alone it was hardly better than predicting no change. Barriers for electrons failed the same check (1.6 eV off, no better than no change), and oxynitrides, the interface's own dipole and the other properties are unchecked.", "properties": {"barrier for holes": {"bar": "missed, with an error in a change of 0.63 eV, where 0.5 was allowed and predicting no change gives 1.03", "least_change_taken_as_resolved": "0.65 eV"}}, "failed": {"barrier for electrons": "an error in a change of 1.63 eV, against a bar of 0.50 and 1.60 for predicting no change"}}, "known_limit": "Against 12 measured cases on GaN and SiC, ten of this method's conduction edges were within about 0.8 eV, as often high as low. MgO's was about 3 eV too low, and that of an oxide of Al and Ti 1.5 eV too high. So a change in the barrier for electrons between insulators was no better than predicting none.", "caveats": ["By our own rule, a cell is partly crystallised if its cations' strongest Bragg peak is over half a perfect crystal's. Glassy ones have 0.15 to 0.4 of it, and some lie between.", "The hybrid's gaps of these glasses can miss those of real films by about 2 eV either way. Silica's is 9.9 eV against a measured 8.9 (Afanas'ev and Stesmans, 2000), and MgO's barriers on GaN are 2.3 eV for holes and 0.1 for electrons, against a measured 1.2 and 2.8 (Supardan and colleagues, 2019)."], "quench_ps": 13.8, "partly_crystallised": false, "density_g_cm3": 3.542, "optical_permittivity_zz": 3.044, "gap_ev": {"r2scan": 2.81, "hse06": 3.809, "dielectric_dependent_pbe0": 5.264, "dielectric_dependent_pbe0_with_vibrations": 5.163}, "cations": {"Ga": {"anions_around": 3.933, "median_bond_angstrom": 1.891}, "Si": {"anions_around": 4.0, "median_bond_angstrom": 1.649}}, "largest_force_left_ev_angstrom": 0.04, "structure_from_learned_potential": {"lattice_angstrom": [[12.129, 0.0, 0.0], [0.0, 12.129, 0.0], [0.0, 0.0, 12.129]], "sites_fractional": [["Ga", 0.0238, 0.7414, 0.3809], ["O", 0.7091, 0.0028, 0.6483], ["O", 0.5515, 0.0021, 0.8863], ["O", 0.3623, 0.6458, 0.9232], ["Si", 0.4556, 0.9282, 0.8214], ["Ga", 0.5873, 0.651, 0.1785], ["O", 0.5641, 0.3124, 0.4539], ["Si", 0.8623, 0.9119, 0.2505], ["Si", 0.5595, 0.0824, 0.9946], ["Ga", 0.624, 0.8594, 0.2305], ["Si", 0.3956, 0.2994, 0.9538], ["O", 0.9826, 0.8691, 0.3095], ["O", 0.2886, 0.236, 0.9065], ["O", 0.2721, 0.9634, 0.1322], ["O", 0.0403, 0.5865, 0.8678], ["Ga", 0.1698, 0.5772, 0.1978], ["Ga", 0.9748, 0.4089, 0.1075], ["N", 0.3487, 0.9442, 0.918], ["Ga", 0.0102, 0.0341, 0.3365], ["Si", 0.031, 0.9072, 0.7587], ["N", 0.539, 0.5207, 0.1188], ["Si", 0.3831, 0.693, 0.7981], ["O", 0.3041, 0.0465, 0.333], ["N", 0.4855, 0.0146, 0.1085], ["N", 0.4366, 0.5898, 0.7233], ["O", 0.2903, 0.2983, 0.7058], ["O", 0.6875, 0.1088, 0.0125], ["Si", 0.0581, 0.4447, 0.6116], ["O", 0.6227, 0.3417, 0.2445], ["N", 0.1886, 0.4159, 0.2723], ["Si", 0.6061, 0.3175, 0.5835], ["N", 0.6617, 0.765, 0.1087], ["O", 0.718, 0.3992, 0.0646], ["Ga", 0.7836, 0.8721, 0.6439], ["O", 0.2171, 0.1433, 0.5715], ["O", 0.4827, 0.7873, 0.5225], ["O", 0.5068, 0.5804, 0.4591], ["N", 0.4606, 0.9643, 0.6865], ["O", 0.8766, 0.0421, 0.2727], ["Ga", 0.2185, 0.8619, 0.8937], ["Si", 0.524, 0.3162, 0.3293], ["N", 0.2489, 0.7534, 0.7554], ["N", 0.9508, 0.4205, 0.6945], ["Si", 0.5473, 0.7038, 0.4401], ["Ga", 0.529, 0.4792, 0.79], ["Ga", 0.7227, 0.6486, 0.8496], ["Si", 0.3769, 0.9266, 0.0561], ["Ga", 0.828, 0.0783, 0.7273], ["Ga", 0.3976, 0.484, 0.145], ["Si", 0.7976, 0.7589, 0.0834], ["O", 0.6777, 0.7101, 0.4732], ["O", 0.8742, 0.6606, 0.1397], ["O", 0.0853, 0.928, 0.8767], ["N", 0.1087, 0.6217, 0.333], ["O", 0.3272, 0.3031, 0.4809], ["Ga", 0.8519, 0.5687, 0.2624], ["O", 0.1341, 0.5521, 0.6517], ["O", 0.1102, 0.7442, 0.5189], ["Ga", 0.2004, 0.3145, 0.1482], ["Ga", 0.4331, 0.536, 0.581], ["O", 0.1363, 0.3752, 0.8459], ["N", 0.8978, 0.4552, 0.9657], ["O", 0.4786, 0.1935, 0.2873], ["O", 0.4733, 0.7928, 0.8149], ["Ga", 0.2299, 0.028, 0.4697], ["Ga", 0.4731, 0.043, 0.3437], ["O", 0.2019, 0.7608, 0.0069], ["Ga", 0.9556, 0.6057, 0.999], ["Ga", 0.7567, 0.1585, 0.8892], ["N", 0.5064, 0.0087, 0.4831], ["O", 0.279, 0.1778, 0.1667], ["O", 0.5323, 0.4185, 0.6392], ["O", 0.7614, 0.3063, 0.8709], ["Si", 0.2492, 0.2736, 0.5826], ["O", 0.7029, 0.5465, 0.2412], ["Si", 0.2023, 0.2668, 0.808], ["O", 0.5788, 0.2054, 0.6483], ["Ga", 0.1235, 0.6552, 0.7666], ["Ga", 0.0464, 0.4605, 0.3355], ["N", 0.7536, 0.8553, 0.3174], ["Si", 0.7592, 0.4203, 0.9384], ["Si", 0.6468, 0.4459, 0.1655], ["O", 0.8753, 0.674, 0.3783], ["O", 0.3418, 0.3578, 0.0731], ["Ga", 0.5666, 0.0614, 0.6185], ["O", 0.0776, 0.0418, 0.4652], ["Ga", 0.4309, 0.1736, 0.1422], ["Ga", 0.2033, 0.8309, 0.6136], ["O", 0.4539, 0.3896, 0.8815], ["Ga", 0.8666, 0.3023, 0.6451], ["N", 0.5304, 0.9779, 0.2159], ["Ga", 0.8772, 0.7998, 0.8312], ["O", 0.1234, 0.1677, 0.7701], ["O", 0.0139, 0.7695, 0.7502], ["N", 0.2977, 0.9034, 0.5231], ["O", 0.7359, 0.3439, 0.5889], ["Ga", 0.0694, 0.1188, 0.6347], ["O", 0.1068, 0.071, 0.2311], ["O", 0.8558, 0.876, 0.1197], ["Ga", 0.1623, 0.602, 0.4871], ["O", 0.4041, 0.7972, 0.0818], ["O", 0.2962, 0.5271, 0.4917], ["O", 0.4245, 0.4038, 0.2966], ["N", 0.8362, 0.7148, 0.949], ["Si", 0.2343, 0.0589, 0.2162], ["N", 0.3051, 0.6036, 0.139], ["O", 0.0621, 0.5463, 0.0933], ["N", 0.9213, 0.4336, 0.2535], ["Ga", 0.2978, 0.414, 0.384], ["O", 0.7531, 0.7532, 0.7443], ["O", 0.1049, 0.9528, 0.659], ["Ga", 0.0001, 0.4345, 0.8428], ["O", 0.8515, 0.8274, 0.5211], ["O", 0.5418, 0.7349, 0.306], ["O", 0.1287, 0.3351, 0.5759], ["N", 0.6734, 0.5104, 0.861], ["Si", 0.3165, 0.6992, 0.039], ["O", 0.071, 0.2992, 0.0829], ["Si", 0.7845, 0.7689, 0.422], ["Si", 0.4334, 0.9111, 0.5556], ["N", 0.8924, 0.9348, 0.754], ["O", 0.0333, 0.493, 0.4867], ["N", 0.4845, 0.2025, 0.0037], ["N", 0.9177, 0.1585, 0.6309]]}, "structure_after_r2scan": {"lattice_angstrom": [[12.165, 0.276, -0.201], [0.276, 12.311, -0.237], [-0.201, -0.237, 11.887]], "sites_fractional": [["Ga", 0.0233, 0.7398, 0.3827], ["O", 0.7048, 0.0066, 0.6469], ["O", 0.5562, 0.9874, 0.8925], ["O", 0.3699, 0.6516, 0.9274], ["Si", 0.4569, 0.9226, 0.8232], ["Ga", 0.5847, 0.6487, 0.1752], ["O", 0.5692, 0.3054, 0.4525], ["Si", 0.8552, 0.9098, 0.2578], ["Si", 0.5644, 0.0765, 0.9971], ["Ga", 0.6194, 0.8545, 0.2353], ["Si", 0.4025, 0.2981, 0.9512], ["O", 0.98, 0.867, 0.3131], ["O", 0.2952, 0.2387, 0.9008], ["O", 0.2729, 0.968, 0.1293], ["O", 0.0369, 0.59, 0.8631], ["Ga", 0.1737, 0.5783, 0.1953], ["Ga", 0.9766, 0.4111, 0.0976], ["N", 0.3509, 0.9392, 0.9187], ["Ga", 0.0091, 0.0308, 0.3326], ["Si", 0.0253, 0.9088, 0.7651], ["N", 0.5392, 0.5167, 0.1186], ["Si", 0.3821, 0.6936, 0.7997], ["O", 0.3025, 0.0538, 0.3328], ["N", 0.4876, 0.0135, 0.1096], ["N", 0.4323, 0.5863, 0.7254], ["O", 0.2877, 0.3018, 0.7007], ["O", 0.6911, 0.106, 0.0134], ["Si", 0.057, 0.4454, 0.6028], ["O", 0.6266, 0.3399, 0.2416], ["N", 0.1945, 0.4194, 0.2641], ["Si", 0.6062, 0.3121, 0.5871], ["N", 0.6562, 0.7587, 0.1097], ["O", 0.7298, 0.4084, 0.0689], ["Ga", 0.7771, 0.8745, 0.6489], ["O", 0.2205, 0.1428, 0.5682], ["O", 0.4884, 0.7905, 0.5255], ["O", 0.5127, 0.5838, 0.461], ["N", 0.4609, 0.9651, 0.6908], ["O", 0.8701, 0.0387, 0.2766], ["Ga", 0.2194, 0.8627, 0.8956], ["Si", 0.5298, 0.3141, 0.3249], ["N", 0.2461, 0.7532, 0.7577], ["N", 0.9522, 0.4191, 0.6836], ["Si", 0.5514, 0.7035, 0.442], ["Ga", 0.5269, 0.4787, 0.7949], ["Ga", 0.719, 0.6522, 0.8439], ["Si", 0.3804, 0.9257, 0.0588], ["Ga", 0.825, 0.0815, 0.7271], ["Ga", 0.4002, 0.4842, 0.1468], ["Si", 0.7912, 0.7547, 0.0852], ["O", 0.6825, 0.7096, 0.4741], ["O", 0.8693, 0.656, 0.1407], ["O", 0.0873, 0.9357, 0.8827], ["N", 0.111, 0.6208, 0.333], ["O", 0.3249, 0.296, 0.4731], ["Ga", 0.8507, 0.5669, 0.2623], ["O", 0.1331, 0.5491, 0.6515], ["O", 0.1101, 0.7423, 0.5246], ["Ga", 0.2039, 0.3187, 0.1369], ["Ga", 0.4383, 0.5368, 0.5781], ["O", 0.1393, 0.3806, 0.8461], ["N", 0.8979, 0.4596, 0.9565], ["O", 0.4805, 0.195, 0.2833], ["O", 0.4731, 0.7887, 0.8097], ["Ga", 0.233, 0.0256, 0.4675], ["Ga", 0.4701, 0.0495, 0.3461], ["O", 0.2032, 0.7649, 0.0079], ["Ga", 0.9533, 0.6065, 0.9964], ["Ga", 0.7519, 0.1651, 0.8924], ["N", 0.4928, 0.011, 0.4878], ["O", 0.2741, 0.1783, 0.1628], ["O", 0.5325, 0.4174, 0.6388], ["O", 0.7525, 0.3103, 0.8727], ["Si", 0.2473, 0.2712, 0.5742], ["O", 0.702, 0.5458, 0.25], ["Si", 0.2046, 0.2715, 0.8029], ["O", 0.5749, 0.2063, 0.6518], ["Ga", 0.122, 0.6573, 0.7678], ["Ga", 0.0529, 0.4649, 0.3268], ["N", 0.7512, 0.8559, 0.3249], ["Si", 0.7593, 0.4269, 0.9377], ["Si", 0.6501, 0.4452, 0.1695], ["O", 0.8789, 0.6744, 0.3795], ["O", 0.3464, 0.3569, 0.0729], ["Ga", 0.5588, 0.063, 0.6251], ["O", 0.0792, 0.0392, 0.4656], ["Ga", 0.4247, 0.1688, 0.1373], ["Ga", 0.2016, 0.833, 0.6154], ["O", 0.462, 0.3849, 0.8837], ["Ga", 0.8724, 0.2972, 0.6439], ["N", 0.5309, 0.9786, 0.2209], ["Ga", 0.8733, 0.8034, 0.8359], ["O", 0.1269, 0.1745, 0.7644], ["O", 0.0118, 0.7732, 0.758], ["N", 0.2943, 0.8999, 0.5253], ["O", 0.7346, 0.3342, 0.5978], ["Ga", 0.0707, 0.1111, 0.6314], ["O", 0.1028, 0.0724, 0.2301], ["O", 0.8447, 0.8708, 0.1243], ["Ga", 0.1631, 0.5991, 0.4911], ["O", 0.4044, 0.7987, 0.0917], ["O", 0.3007, 0.5246, 0.4909], ["O", 0.4297, 0.4052, 0.2977], ["N", 0.8327, 0.7157, 0.9478], ["Si", 0.2303, 0.0649, 0.2131], ["N", 0.3074, 0.6066, 0.1405], ["O", 0.064, 0.5453, 0.0892], ["N", 0.9265, 0.4351, 0.2455], ["Ga", 0.3017, 0.4098, 0.3814], ["O", 0.7491, 0.7571, 0.7436], ["O", 0.0961, 0.9493, 0.6628], ["Ga", 0.0018, 0.4404, 0.8351], ["O", 0.8533, 0.8248, 0.5304], ["O", 0.5409, 0.7346, 0.3068], ["O", 0.127, 0.3355, 0.5603], ["N", 0.6712, 0.5175, 0.862], ["Si", 0.3184, 0.7026, 0.0446], ["O", 0.0744, 0.3002, 0.0694], ["Si", 0.7861, 0.7678, 0.4269], ["Si", 0.4308, 0.9116, 0.5569], ["N", 0.8863, 0.9372, 0.7632], ["O", 0.0325, 0.4981, 0.4796], ["N", 0.4862, 0.1958, 0.003], ["N", 0.9184, 0.1525, 0.6342]]}, "run_times": ["r²SCAN and HSE06 on the channel's crystal in our DFT code (4 atoms): 11 s on 16 vCPUs (Intel Xeon).", "melt, quench and vibrations of the glass with PET-MAD, 6 runs (124 atoms): 1,960 to 2,865 s each on 4 vCPUs (AMD EPYC).", "r²SCAN relaxation of the glass in our DFT code, 6 runs (124 atoms): 191 to 854 s each on 16 vCPUs (AMD EPYC, Intel Xeon).", "levels of the glass in our DFT code, once with HSE06 and twice with dielectric-dependent PBE0, 6 runs (124 atoms): 602 to 802 s each on 16 vCPUs (Intel Xeon).", "melt and quench of the insulator on the channel with PET-MAD, 10 runs (312 atoms): 718 to 1,757 s each on 16 vCPUs (AMD EPYC, Intel Xeon).", "r²SCAN relaxation of the stack in our DFT code, 10 runs (402 atoms): 691 to 1,181 s each on 16 vCPUs (AMD EPYC, Intel Xeon)."]}